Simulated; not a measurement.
{"formula": "Cd2ZnO3", "space_group": "Imm2", "property": "point defect", "of": {"defect": "interstitial O"}, "method": {"name": "HSE06 supercell at one k-point, with the atoms held where r²SCAN left them after a search in PBEsol, and corrected for its size", "program": "VASP 6.6.1, with our DFT code for the band gap and the permittivities, and pydefect 0.10.1 for the correction"}, "notes": ["Charges from +2 to −2 were calculated, in a supercell of 54 atoms whose images lie 10.3 Å apart. There, at one mean-value k-point, away from Γ, VASP relaxed 17 defect structures with PBEsol, and then, with r²SCAN, the best at each charge that the defect held. A relaxation stops, often at its first step in the second functional, once it is predicted to gain under 4 meV more in the first or 8 meV in the second, and that gain is counted. One that runs out of steps may have up to 50 meV left. The size correction (after Kumagai and Oba) uses a static permittivity of 11.1 to 11.8 by axis, from our DFT code's perturbation theory with r²SCAN. That functional gives this crystal a direct gap of only 0.23 eV, so the permittivity is a rough one, from a coarse k-mesh that avoids the points of high symmetry.", "Each charge's spin was chosen at a k-point that splits degenerate levels, and in PBEsol unless another came close there, so a higher one may be the true one. Only its likeliest places were calculated, so a lower one may have been missed. Only the nearest neighbours are listed, so longer bonds may be left out.", "The remaining notes are on the crystal's structure and ground state.", "The gap of an oxide of Zn, Cd, In or tetravalent Sn in r²SCAN is often half the real one."], "caution": "Some of these results are doubtful; see the notes after them.", "values": {"host_band_gap_eV": 1.26, "stable_charges": [1, 0], "transition_levels": [{"charges": "+1/0", "above_valence_band_eV": 0.59, "below_conduction_band_eV": 0.67}]}, "structure": {"cell": {"a": 3.42, "b": 10.414, "c": 4.924}, "sites": [["Cd", "4d", 0, 0.3369, 0], ["Zn", "2a", 0, 0, 0.0044], ["O", "2b", 0, 0.5, 0.7157], ["O", "4d", 0, 0.1548, 0.7773]], "relaxed_in": "r²SCAN", "starting_structure": "a calculated one from the Alexandria database"}, "ground_state": {"method": "r²SCAN", "program": "our DFT code", "energy_above_hull_meV_per_atom": 77, "magnetic_order": "none"}, "notes_on_the_results": {"notes": ["VASP then ran HSE06 on two of the defect's structures and on the perfect cell, with the atoms held. Those are the states that were stable in r²SCAN or might become so, and the hybrid hasn't tested any other charge. The valence-band top is the perfect cell's highest level, moved by r²SCAN's step from its k-point to the true top, and the gap of 1.3 eV is HSE06's by our DFT code.", "As the Fermi level rises through the gap, the defect's charge goes from +1 to 0. (+1/0) lies 0.59 eV above the valence-band top and 0.67 eV below the conduction-band bottom. No negative state was found to be stable in the gap.", "Counting from the valence-band top, the study from r²SCAN's energies, in the same gap, has (+1/0) at 0.62 eV.", "At a charge of 0, it has 1 O at 1.55 Å, and one O atom has moved 0.9 Å away from it. At a charge of +1, with one unpaired electron and 81% of the atoms' spin on two O, it has 1 O at 1.37 Å.", "At a charge of +1, HSE06 leaves a force of 1.8 eV/Å, net of any in the perfect cell, on an atom, so that state might gain up to some tenths of an eV by relaxing."], "on_the_method": {"known_error": "This sort of defect wasn't checked systematically, but donors' levels deeper than 0.1 eV were 0.3 eV from measured ones on average, and anion vacancies' 0.5 eV."}}, "run_times": {"this_property": ["Our DFT code, r²SCAN single point (6 atoms, 120 k-points): 5 s on 4 vCPUs (Intel Xeon 6975P-C).", "Our DFT code, HSE06 single point (6 atoms, 243 k-points): 35 s on 16 vCPUs (AMD EPYC).", "Our DFT code, r²SCAN single point with band energies (6 atoms, 243 k-points, bands at 4 k-points): 11 s on 4 vCPUs (Intel Xeon 6975P-C).", "Our DFT code, r²SCAN DFPT permittivity and Born charges with their ground state (6 atoms, 135 k-points): 6.2 min on 4 vCPUs (AMD EPYC 7R32).", "Our DFT code, r²SCAN DFPT Γ-point phonons with their ground state (6 atoms, 135 k-points): 12 min on 4 vCPUs (Intel Xeon 6975P-C).", "pydefect, finite-size charge corrections, 17 runs: 2 to 3 s each on 4 vCPUs, summing to 41 s.", "Its runs, timed or not, include those on the perfect crystal, and the semilocal search for the defect's structures."]}}